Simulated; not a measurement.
{"formula": "Ba6PtAu2Zn", "space_group": "R3", "property": "Mössbauer parameters", "of": {"nucleus": "197Au"}, "method": {"name": "r²SCAN", "program": "dft", "known_error": "Those of linear gold(I) were 11 to 38% too small, and those of square-planar gold(III) up to 1.9 mm/s off, most of all where the measured one is near zero."}, "notes": ["Spin–orbit coupling is left out, which can move the gradients at and beside Pt and Au. In our tests it moved some heavy elements' by next to nothing, and Bi's in Bi₂Se₃ by over half.", "The line was fitted to shifts from −1.47 to +2.45 mm/s, so one outside that range may be further off."], "values": {"sites": {"Au1": {"isomer_shift_mm_per_s": null, "quadrupole_splitting_mm_per_s": -0.75, "Vzz_1e21_V_per_m2": -7.09, "asymmetry": 0, "Vzz_axis": "along c"}, "Au2": {"isomer_shift_mm_per_s": null, "quadrupole_splitting_mm_per_s": 0.48, "Vzz_1e21_V_per_m2": 4.49, "asymmetry": 0, "Vzz_axis": "along c"}}}, "structure": {"cell": {"a": 8.17, "c": 22.769}, "sites": [["Ba", "9b", 0.004, 0.3239, 0], ["Ba", "9b", 0.0109, 0.6972, 0.8396], ["Pt", "3a", 0, 0, 0.9237], ["Au", "3a", 0, 0, 0.2531], ["Au", "3a", 0, 0, 0.7445], ["Zn", "3a", 0, 0, 0.4246]], "relaxed_in": "r²SCAN", "starting_structure": "a calculated one from the Alexandria database"}, "ground_state": {"method": "r²SCAN", "program": "dft", "energy_above_hull_meV_per_atom": 53, "magnetic_order": "none"}, "notes_on_the_results": {"notes": ["The parameters are for atoms at rest. Velocities are for the γ ray of 77.3 keV. The splitting has the sign of eQVzz, for the ground level's tabulated quadrupole moment Q of +547 mb (Stone, IAEA, INDC(NDS)-0833, 2021). A site's number counts its element's sites in the structure's order.", "At Au1 the isomer shift comes out as +8.60 mm/s.", "At Au2 the isomer shift comes out as +8.69 mm/s.", "By Löwdin's projections in the DFT code, Au1's d orbitals hold 9.71 electrons, and dxy + dx²−y² − (dxz + dyz)/2 − dz² is −0.01, with z along the axis of Vzz; Au2's d orbitals hold 9.72 electrons, and dxy + dx²−y² − (dxz + dyz)/2 − dz² is 0.00, with z along the axis of Vzz. These counts move charge from anions to cations, so they compare only between sites with like neighbours, and to about 0.03 electron. A positive imbalance makes Vzz more positive, but uneven p orbitals, which aren't counted, often outweigh it.", "The isomer shift is against a source in Pt, from the density at the nucleus by a straight line that is fitted to the measured shifts of 12 sites. It misses those by nearly a fifth of their range, so the shift isn't given as a value."]}, "run_times": {"this_property": ["r²SCAN single point with electric field gradients (10 atoms, 10×10×10 k-mesh): 2.2 min on 16 vCPUs (Intel Xeon).", "r²SCAN single point with electric field gradients on a coarser k-mesh as a check (10 atoms, 448 k-points): 99 s on 4 vCPUs (Intel Xeon).", "r²SCAN single point (10 atoms, 6×6×6 k-mesh): 24 s on 16 vCPUs (AMD EPYC).", "Together these used 48 vCPU-minutes."]}}